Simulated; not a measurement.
{"formula": "Ag3PS4", "space_group": "P-43n", "property": "band gap", "method": {"name": "HSE06, without phonons or spin–orbit coupling, but for the values that name the coupling", "program": "dft", "known_error": "In our tests on 80 compounds of Cu or Ag, HSE06 missed the measured gap by 0.35 eV on average, and was usually too narrow."}, "structure": {"cell": {"a": 6.926}, "sites": [["Ag", "6c", 0.25, 0.5, 0], ["P", "2a", 0, 0, 0], ["S", "8e", 0.1718, 0.1718, 0.1718]], "relaxed_in": "r²SCAN", "starting_structure": "a calculated one from the Open Quantum Materials Database"}, "values": {"band_gap_eV": 1.87, "gap_type": "direct", "valence_top_at": "Γ", "conduction_bottom_at": "Γ", "least_direct_gap_eV": 1.87, "band_gap_with_spin_orbit_eV": 1.86}, "measured": ["Measured on Ag3PS4 (Pmn21): band gap 2.43 eV (powder, diffuse reflectance).", "Measured on Ag3PS4 (Pmn21): optical gap 2.43 eV (at room temperature, by diffuse reflectance)."], "ground_state": {"method": "r²SCAN", "program": "dft", "energy_above_hull_meV_per_atom": 27, "band_gap_eV": 1.21, "magnetic_order": "none"}, "notes_on_the_results": {"notes": ["The gap with spin–orbit coupling is HSE06's, less the 0.01 eV that the coupling takes from the gap in r²SCAN on this structure.", "The remaining notes are on the crystal's structure and ground state.", "The crystal lies 27 meV per atom above another structure of this formula, a measured one (COD 1510028) in space group Pmn2_1."]}, "run_times": {"this_property": ["HSE06 single point with band energies, 2 runs (16 atoms, 54 k-points): 42 s (bands at 1 k-point) and 65 s (bands at 3 k-points) on 16 vCPUs (AMD EPYC).", "r²SCAN+SOC single point with band energies (16 atoms, 32 k-points, with a search for the band edges over many further k-points): 40 s on 16 vCPUs (AMD EPYC).", "Together these used 39 vCPU-minutes.", "Of these, the runs added for a study of the band edges with spin–orbit coupling (methods run: r²SCAN+SOC) used 11 vCPU-minutes.", "A calculation may also rest on runs that weren't added for it."]}}